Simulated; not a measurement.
{"material": "CoIn₂ on InAs(001)", "family": "metallic compounds on III–V and II–VI semiconductors", "design": {"semiconductor": "InAs", "face": "(001)", "contact": "CoIn2"}, "name": "CoIn₂ on InAs(001)", "semiconductor": "InAs", "semiconductor_face": "(001)", "contact": "CoIn2", "contact_structure": "relaxed from COD 2106591", "contact_space_group": "Fddd", "spin": "collinear, started from parallel moments", "terminating_element": null, "segregated_element": null, "method": "Periodic cells of alternating semiconductor and contact, each with two interfaces and its own orientation of the contact, which takes the strain. The learned potential PET-MAD chose each cell's endings and arrangement. Our DFT code then relaxed all but the semiconductor's middle in r²SCAN (PAW, 480 eV). A barrier joins r²SCAN's Fermi level to the bulk's HSE06 band edges through the electrostatic potential in that middle, with spin–orbit coupling in the valence edge. It and the interface energy are means of the cell's two interfaces. The interface energy is against the bulk semiconductor and the strained contact, whose strain energy is r²SCAN's, at the chemical potentials given, which are in the middle of any range that is left free, and against the pure element for any added atoms. What any stress in that crystal adds to their difference is taken out. The comparison with measurements doesn't test that strain energy. The interface energy with no reservoir has each cell at the potentials that favour it least, of those that the two crystals allow. A relaxation has settled once its forces are under 0.12 eV/Å and the next step promises under 0.03 eV, or once they are under 0.35 eV/Å and two steps have gained under 0.03 eV.", "check_against_measurements": {"summary": "This method failed its comparison with measurements on such contacts. Against 47 published barriers of cleanly laid contacts on III–V crystals, nearly all pure metals and two on an antimony-covered face, it was 0.30 eV off (root mean square), and 0.19 eV too low on average. The difference between two contacts on one crystal was 0.22 eV off, which is worse than the 0.17 eV of predicting none, though the difference between two semiconductors under one metal did beat that. These compounds, the ordered alloys and interface energies are unchecked. So these values are this method's, and aren't known to be a real contact's.", "properties": {}}, "notes": ["arsenic's chemical potential is against its layers as r²SCAN relaxed them, which lie much further apart than in grey arsenic", "every interface is clean and at 0 K; the search lets the outer 3 to 4 Å of each crystal mix, which for a reactive metal can take up most or all of the contact, as that may be only 11 Å thick", "the search is short and can miss the lowest arrangement, and the barriers have no image lowering or band bending", "the k-mesh is shifted to leave out the zone's centre, so states at a band's very edge aren't sampled; a negative barrier means that the Fermi level lies in the band, and its size is rough", "VASP supplied the band edges' small steps from the k-mesh to the true extrema, and the spin–orbit shift"], "caution": "Some of these results are doubtful; see the notes after them.", "electron_barrier_eV": -0.33, "hole_barrier_eV": 0.58, "hse06_band_gap_eV": 0.25, "interface_energy_J_per_m2": 0.28, "interface_energy_with_no_reservoir_J_per_m2": 0.28, "values_are": "means over the cells", "cells_without_a_result": 0, "barrier_standard_error_eV": 0.11, "barrier_standard_error_is": "from the difference between a cell's two interfaces", "chemical_potentials_against_the_elements_eV": {"In": 0.04, "As": -0.81, "Co": 0.04}, "cells": [{"contact_face": "(001)", "contact_strains_percent": [5.8, -4.9], "area_angstrom2": 74.6, "formula": "As32Co24In91", "electron_barrier_eV": -0.39, "hole_barrier_eV": 0.63, "interface_energy_J_per_m2": 0.33, "rough_electron_barriers_at_the_semiconductors_upper_and_lower_faces_from_the_field_in_its_middle_eV": [-0.52, -0.26], "k_mesh": [4, 4, 1], "largest_force_eV_per_angstrom": 0.06, "relaxation_settled": true, "thickest_mixed_layer_angstrom": 0.0, "contact_atoms": 81, "contact_atoms_over_3.6_angstrom_from_the_semiconductors": 68, "structure_from_the_learned_potential": {"lattice_angstrom": [[-8.638, 0.0, 0.0], [-4.319, -8.638, 0.0], [-0.002, -2.939, 46.682]], "species": ["In", "In", "In", "In", "In", "In", "In", "In", "In", "In", "In", "In", "In", "In", "As", "As", "As", "As", "In", "In", "In", "In", "As", "As", "As", "As", "In", "In", "In", "In", "As", "As", "As", "As", "In", "In", "In", "In", "As", "As", "As", "As", "In", "In", "In", "In", "As", "As", "As", "As", "In", "In", "In", "In", "As", "As", "As", "As", "In", "In", "In", "In", "As", "As", "As", "As", "In", "In", "In", "In", "As", "As", "As", "As", "In", "In", "In", "In", "In", "In", "In", "In", "In", "In", "In", "In", "In", "Co", "Co", "Co", "Co", "Co", "Co", "In", "In", "In", "In", "In", "In", "In", "In", "In", "In", "In", "In", "Co", "Co", "Co", "Co", "Co", "Co", "In", "In", "In", "In", "In", "In", "In", "In", "In", "In", "In", "In", "Co", "Co", "Co", "Co", "Co", "Co", "In", "In", "In", "In", "In", "In", "In", "In", "In", "In", "In", "In", "Co", "Co", "Co", "Co", "Co", "Co"], "cartesian_positions_angstrom": [[-8.645, -2.855, -15.402], [-4.328, -5.682, -15.401], [-8.644, -8.59, -15.37], [-11.501, -8.639, -13.962], [-2.877, -2.856, -13.925], [-10.085, -5.685, -13.92], [-5.787, -8.545, -13.963], [-5.84, -2.838, -13.928], [-7.128, -5.72, -13.93], [-8.636, -8.663, -12.133], [-11.527, -6.477, -11.482], [-1.425, -2.185, -11.474], [-5.804, -6.413, -11.415], [-7.148, -2.237, -11.396], [-2.166, -0.015, -10.018], [-10.79, -8.633, -10.008], [-10.796, -4.332, -9.997], [-6.474, -4.33, -9.889], [-8.67, -4.403, -8.414], [-4.285, -4.249, -8.412], [-12.959, -8.643, -8.367], [-8.637, -8.642, -8.388], [-4.316, -6.444, -6.9], [-8.639, -6.511, -6.858], [-8.64, -2.207, -6.901], [-4.315, -2.139, -6.86], [-6.478, -2.16, -5.344], [-2.16, -2.16, -5.344], [-6.478, -6.478, -5.344], [-10.797, -6.478, -5.344], [-6.478, 0.0, -3.818], [-2.16, 0.0, -3.818], [-6.478, -4.319, -3.818], [-2.16, -4.319, -3.818], [-4.319, -4.319, -2.29], [-8.638, -4.319, -2.29], [-8.638, 0.0, -2.29], [-4.319, 0.0, -2.29], [-4.319, -2.16, -0.764], [-8.638, -2.16, -0.764], [-4.319, -6.478, -0.764], [-8.638, -6.478, -0.764], [-10.797, -6.478, 0.764], [-6.478, -6.478, 0.764], [-6.478, -2.16, 0.764], [-2.16, -2.16, 0.764], [-2.16, -4.319, 2.29], [-6.478, -4.319, 2.29], [-6.478, 0.0, 2.29], [-2.16, 0.0, 2.29], [-4.319, 0.0, 3.818], [0.0, 0.0, 3.818], [-4.319, -4.319, 3.818], [-8.638, -4.319, 3.818], [-8.638, -6.478, 5.344], [-4.319, -6.478, 5.344], [-4.319, -2.16, 5.344], [-8.638, -2.16, 5.344], [-2.165, -2.171, 6.857], [-6.475, -2.189, 6.863], [-10.793, -6.46, 6.856], [-6.484, -6.444, 6.863], [-6.518, -8.629, 8.346], [-6.442, -0.004, 8.345], [-10.795, -4.317, 8.432], [-6.477, -4.318, 8.474], [-4.32, -8.633, 9.753], [-4.322, 0.004, 9.913], [-4.295, -4.33, 9.982], [-8.658, -4.296, 9.984], [-4.288, -6.594, 11.421], [-8.671, -2.033, 11.422], [-8.666, -6.491, 11.518], [-4.294, -2.139, 11.516], [-6.502, -1.745, 12.886], [-6.459, -6.888, 12.886], [-10.814, -6.971, 12.984], [-2.151, -1.652, 12.984], [-5.829, -0.093, 15.294], [-7.147, -8.544, 15.3], [-10.095, -2.986, 15.402], [-7.14, -2.951, 15.41], [-2.891, -5.671, 15.412], [-5.844, -5.681, 15.41], [-8.646, -0.009, 16.751], [-4.334, -2.9, 16.783], [-8.639, -5.75, 16.788], [-6.476, -7.241, 17.459], [-6.488, -1.401, 17.461], [-10.804, -4.324, 17.49], [-4.331, -0.012, 17.474], [-8.634, -2.876, 17.597], [-4.349, -5.778, 17.6], [-2.167, -1.439, 18.162], [-10.811, -7.208, 18.165], [-6.488, -4.315, 18.249], [-3.632, -4.32, 19.701], [-7.957, -7.206, 19.665], [-7.943, -1.43, 19.696], [-9.342, -4.332, 19.705], [-5.03, -7.222, 19.702], [-5.014, -1.445, 19.672], [-10.806, -7.214, 21.188], [-2.171, -1.445, 21.188], [-6.49, -4.33, 21.231], [-8.645, -5.783, 21.787], [-8.644, -0.014, 21.795], [-4.328, -2.881, 21.787], [-10.805, -4.33, 21.958], [-6.494, -7.209, 21.949], [-6.479, -1.449, 21.948], [-4.324, -5.778, 22.534], [-4.328, -0.008, 22.529], [-8.654, -2.877, 22.534], [-7.19, -5.768, 24.049], [-7.182, -0.005, 24.046], [-2.868, -2.885, 24.043], [-10.106, -5.77, 24.047], [-1.464, -0.008, 24.044], [-5.785, -2.884, 24.048], [-4.323, -5.769, 25.553], [-4.328, -0.015, 25.554], [-8.645, -2.892, 25.551], [-10.802, -7.209, 26.152], [-2.166, -1.449, 26.132], [-6.483, -4.328, 26.135], [-8.653, -5.79, 26.303], [-8.639, 0.009, 26.301], [-4.328, -2.893, 26.3], [-10.805, -4.328, 26.895], [-6.486, -7.206, 26.879], [-6.488, -1.447, 26.898], [-3.624, -7.192, 28.422], [-3.628, -1.455, 28.393], [-7.956, -4.34, 28.38], [-9.347, -7.224, 28.424], [-9.335, -1.436, 28.377], [-5.027, -4.325, 28.399], [-6.481, -1.448, 29.913], [-10.818, -4.339, 29.91], [-6.49, -7.213, 29.885], [-4.31, -0.051, 30.556], [-8.649, -2.888, 30.482], [-4.344, -5.739, 30.561], [-10.804, -7.214, 30.686], [-2.144, -1.444, 30.594], [-6.508, -4.343, 30.605]]}, "structure_relaxed_in_r2scan": {"lattice_angstrom": [[-8.638, 0.0, 0.0], [-4.319, -8.638, 0.0], [-0.043, -2.964, 47.282]], "species": ["In", "In", "In", "In", "In", "In", "In", "In", "In", "In", "In", "In", "In", "In", "As", "As", "As", "As", "In", "In", "In", "In", "As", "As", "As", "As", "In", "In", "In", "In", "As", "As", "As", "As", "In", "In", "In", "In", "As", "As", "As", "As", "In", "In", "In", "In", "As", "As", "As", "As", "In", "In", "In", "In", "As", "As", "As", "As", "In", "In", "In", "In", "As", "As", "As", "As", "In", "In", "In", "In", "As", "As", "As", "As", "In", "In", "In", "In", "In", "In", "In", "In", "In", "In", "In", "In", "In", "Co", "Co", "Co", "Co", "Co", "Co", "In", "In", "In", "In", "In", "In", "In", "In", "In", "In", "In", "In", "Co", "Co", "Co", "Co", "Co", "Co", "In", "In", "In", "In", "In", "In", "In", "In", "In", "In", "In", "In", "Co", "Co", "Co", "Co", "Co", "Co", "In", "In", "In", "In", "In", "In", "In", "In", "In", "In", "In", "In", "Co", "Co", "Co", "Co", "Co", "Co"], "cartesian_positions_angstrom": [[-8.605, -2.836, -15.438], [-4.293, -5.657, -15.423], [-8.606, -8.552, -15.452], [-11.492, -8.704, -13.982], [-2.838, -2.839, -13.974], [-10.068, -5.682, -13.939], [-5.775, -8.46, -13.968], [-5.823, -2.88, -13.939], [-7.096, -5.645, -13.942], [-8.644, -8.735, -12.223], [-11.538, -6.418, -11.478], [-1.419, -2.229, -11.464], [-5.8, -6.468, -11.42], [-7.166, -2.162, -11.419], [-2.164, -0.042, -9.992], [-10.799, -8.59, -9.986], [-10.796, -4.325, -9.948], [-6.477, -4.316, -9.948], [-8.639, -4.403, -8.429], [-4.315, -4.237, -8.429], [-12.96, -8.638, -8.366], [-8.639, -8.636, -8.407], [-4.324, -6.435, -6.889], [-8.634, -6.505, -6.851], [-8.634, -2.204, -6.889], [-4.322, -2.133, -6.853], [-6.478, -2.16, -5.344], [-2.16, -2.16, -5.344], [-6.478, -6.478, -5.344], [-10.797, -6.478, -5.344], [-6.478, 0.0, -3.818], [-2.16, 0.0, -3.818], [-6.478, -4.319, -3.818], [-2.16, -4.319, -3.818], [-4.319, -4.319, -2.29], [-8.638, -4.319, -2.29], [-8.638, 0.0, -2.29], [-4.319, 0.0, -2.29], [-4.319, -2.16, -0.764], [-8.638, -2.16, -0.764], [-4.319, -6.478, -0.764], [-8.638, -6.478, -0.764], [-10.797, -6.478, 0.764], [-6.478, -6.478, 0.764], [-6.478, -2.16, 0.764], [-2.16, -2.16, 0.764], [-2.16, -4.319, 2.29], [-6.478, -4.319, 2.29], [-6.478, 0.0, 2.29], [-2.16, 0.0, 2.29], [-4.319, 0.0, 3.818], [0.0, 0.0, 3.818], [-4.319, -4.319, 3.818], [-8.638, -4.319, 3.818], [-8.638, -6.478, 5.344], [-4.319, -6.478, 5.344], [-4.319, -2.16, 5.344], [-8.638, -2.16, 5.344], [-2.164, -2.17, 6.862], [-6.473, -2.188, 6.868], [-10.793, -6.467, 6.863], [-6.484, -6.447, 6.866], [-6.521, -8.627, 8.341], [-6.435, -0.009, 8.344], [-10.796, -4.318, 8.419], [-6.478, -4.318, 8.46], [-4.32, -8.636, 9.756], [-4.317, 0.003, 9.927], [-4.297, -4.331, 9.979], [-8.658, -4.306, 9.981], [-4.264, -6.588, 11.398], [-8.69, -2.046, 11.397], [-8.648, -6.488, 11.5], [-4.305, -2.148, 11.496], [-6.526, -1.751, 12.877], [-6.426, -6.9, 12.876], [-10.797, -6.996, 12.987], [-2.157, -1.668, 12.99], [-5.829, -0.118, 15.268], [-7.129, -8.544, 15.261], [-10.062, -3.018, 15.385], [-7.115, -3.03, 15.338], [-2.899, -5.648, 15.38], [-5.85, -5.64, 15.355], [-8.644, -0.011, 16.675], [-4.328, -2.908, 16.745], [-8.643, -5.761, 16.742], [-6.468, -7.222, 17.534], [-6.509, -1.454, 17.529], [-10.808, -4.334, 17.572], [-4.316, -0.01, 17.532], [-8.597, -2.84, 17.629], [-4.355, -5.814, 17.633], [-2.158, -1.46, 18.26], [-10.806, -7.21, 18.259], [-6.483, -4.338, 18.325], [-3.653, -4.327, 19.809], [-7.973, -7.189, 19.774], [-7.973, -1.423, 19.808], [-9.313, -4.326, 19.79], [-5.004, -7.234, 19.798], [-5.0, -1.471, 19.763], [-10.814, -7.223, 21.306], [-2.179, -1.467, 21.308], [-6.497, -4.35, 21.352], [-8.67, -5.774, 21.996], [-8.664, -0.004, 22.001], [-4.359, -2.876, 21.993], [-10.787, -4.351, 22.102], [-6.486, -7.227, 22.091], [-6.469, -1.461, 22.084], [-4.32, -5.775, 22.777], [-4.329, -0.008, 22.763], [-8.648, -2.874, 22.772], [-7.176, -5.785, 24.282], [-7.162, -0.02, 24.285], [-2.858, -2.897, 24.272], [-10.126, -5.767, 24.312], [-1.478, -0.008, 24.311], [-5.81, -2.889, 24.305], [-4.332, -5.765, 25.812], [-4.346, -0.005, 25.813], [-8.653, -2.879, 25.81], [-10.826, -7.22, 26.509], [-2.2, -1.472, 26.481], [-6.503, -4.342, 26.486], [-8.635, -5.782, 26.578], [-8.598, 0.028, 26.585], [-4.308, -2.884, 26.575], [-10.798, -4.347, 27.31], [-6.479, -7.232, 27.275], [-6.482, -1.469, 27.321], [-3.648, -7.189, 28.865], [-3.66, -1.46, 28.795], [-7.989, -4.355, 28.789], [-9.326, -7.226, 28.829], [-9.314, -1.414, 28.755], [-5.008, -4.32, 28.775], [-6.509, -1.444, 30.358], [-10.818, -4.361, 30.348], [-6.497, -7.223, 30.311], [-4.303, -0.073, 31.063], [-8.686, -2.873, 30.981], [-4.406, -5.692, 31.06], [-10.789, -7.232, 31.136], [-2.148, -1.43, 31.037], [-6.492, -4.368, 31.048]]}}, {"contact_face": "(001)", "contact_strains_percent": [-4.8, -4.9], "area_angstrom2": 111.9, "formula": "As48Co40In144", "electron_barrier_eV": -0.27, "hole_barrier_eV": 0.52, "interface_energy_J_per_m2": 0.24, "rough_electron_barriers_at_the_semiconductors_upper_and_lower_faces_from_the_field_in_its_middle_eV": [-0.45, -0.1], "k_mesh": [4, 2, 1], "largest_force_eV_per_angstrom": 0.05, "relaxation_settled": true, "thickest_mixed_layer_angstrom": 0.0, "contact_atoms": 130, "contact_atoms_over_3.6_angstrom_from_the_semiconductors": 110, "structure_from_the_learned_potential": {"lattice_angstrom": [[-8.638, 0.0, 0.0], [-4.319, -12.957, 0.0], [-0.003, 4.625, 47.415]], "species": ["In", "In", "In", "In", "In", "Co", "Co", "Co", "Co", "Co", "Co", "Co", "Co", "Co", "Co", "In", "In", "In", "In", "In", "In", "In", "In", "In", "In", "In", "In", "In", "In", "In", "In", "In", "In", "In", "In", "In", "As", "As", "As", "As", "As", "As", "In", "In", "In", "In", "In", "In", "As", "As", "As", "As", "As", "As", "In", "In", "In", "In", "In", "In", "As", "As", "As", "As", "As", "As", "In", "In", "In", "In", "In", "In", "As", "As", "As", "As", "As", "As", "In", "In", "In", "In", "In", "In", "As", "As", "As", "As", "As", "As", "In", "In", "In", "In", "In", "In", "As", "As", "As", "As", "As", "As", "In", "In", "In", "In", "In", "In", "As", "As", "As", "As", "As", "As", "In", "In", "In", "In", "In", "In", "As", "As", "As", "As", "As", "As", "In", "In", "In", "In", "In", "In", "In", "In", "In", "In", "In", "In", "In", "In", "In", "In", "In", "In", "In", "In", "In", "Co", "Co", "Co", "Co", "Co", "Co", "Co", "Co", "Co", "Co", "In", "In", "In", "In", "In", "In", "In", "In", "In", "In", "In", "In", "In", "In", "In", "In", "In", "In", "In", "In", "Co", "Co", "Co", "Co", "Co", "Co", "Co", "Co", "Co", "Co", "In", "In", "In", "In", "In", "In", "In", "In", "In", "In", "In", "In", "In", "In", "In", "In", "In", "In", "In", "In", "Co", "Co", "Co", "Co", "Co", "Co", "Co", "Co", "Co", "Co", "In", "In", "In", "In", "In", "In", "In", "In", "In", "In", "In", "In", "In", "In", "In"], "cartesian_positions_angstrom": [[-6.494, -8.063, -16.903], [-2.154, -0.288, -16.883], [-10.79, -10.651, -16.86], [-2.143, -5.457, -16.858], [-6.489, -2.877, -16.847], [-6.485, -10.662, -16.223], [-4.33, -9.384, -16.226], [-4.314, -4.161, -16.218], [-8.622, -11.911, -16.213], [-2.157, -2.871, -16.177], [-6.474, -5.47, -16.166], [-8.643, -1.599, -16.174], [-8.63, -6.746, -16.173], [-10.791, -8.053, -16.146], [-6.469, -0.278, -16.117], [-4.326, -6.771, -15.455], [-4.304, -1.563, -15.428], [-4.335, -11.954, -15.41], [-8.623, -9.344, -15.374], [-8.639, -4.169, -15.333], [-11.516, -9.332, -13.972], [-5.812, -9.356, -13.974], [-5.764, -4.202, -13.914], [-10.069, -6.75, -13.91], [-2.858, -4.134, -13.902], [-1.458, -1.543, -13.898], [-7.215, -1.553, -13.896], [-7.188, -6.78, -13.9], [-10.039, -11.948, -13.89], [-7.178, -11.935, -13.879], [-5.75, -2.197, -11.385], [-2.889, -6.468, -11.358], [-2.834, -2.193, -11.342], [-11.522, -10.81, -11.346], [-5.79, -6.468, -11.34], [-5.822, -10.834, -11.329], [-6.484, -0.024, -9.972], [-10.821, -8.643, -9.957], [-6.436, -8.649, -9.935], [-2.196, -4.342, -9.914], [-2.166, -0.03, -9.921], [-6.445, -4.316, -9.924], [-8.636, -8.626, -8.455], [-8.638, -4.348, -8.438], [-8.66, -12.865, -8.401], [-8.629, -0.105, -8.394], [-4.305, -8.674, -8.343], [-4.325, -4.305, -8.32], [-8.637, -6.49, -6.894], [-8.636, -2.229, -6.863], [-4.318, -6.494, -6.851], [-4.321, -2.099, -6.878], [-8.639, -10.741, -6.869], [-4.315, -10.868, -6.88], [-6.478, -10.797, -5.344], [-6.478, -6.478, -5.344], [-10.797, -10.797, -5.344], [-2.16, -6.478, -5.344], [-2.16, -2.16, -5.344], [-6.478, -2.16, -5.344], [-6.478, -8.638, -3.818], [-6.478, -4.319, -3.818], [-10.797, -8.638, -3.818], [-2.16, -4.319, -3.818], [-2.16, 0.0, -3.818], [-6.478, 0.0, -3.818], [0.0, 0.0, -2.29], [-4.319, -8.638, -2.29], [-4.319, 0.0, -2.29], [-8.638, -8.638, -2.29], [-8.638, -4.319, -2.29], [-4.319, -4.319, -2.29], [-4.319, -10.797, -0.764], [-4.319, -6.478, -0.764], [-8.638, -10.797, -0.764], [-8.638, -6.478, -0.764], [-8.638, -2.16, -0.764], [-4.319, -2.16, -0.764], [-6.478, -2.16, 0.764], [-10.797, -10.797, 0.764], [-2.16, -2.16, 0.764], [-6.478, -10.797, 0.764], [-6.478, -6.478, 0.764], [-10.797, -6.478, 0.764], [-6.478, 0.0, 2.29], [-10.797, -8.638, 2.29], [-2.16, 0.0, 2.29], [-6.478, -8.638, 2.29], [-6.478, -4.319, 2.29], [-2.16, -4.319, 2.29], [-4.319, -4.319, 3.818], [-4.319, 0.0, 3.818], [-8.638, -4.319, 3.818], [0.0, 0.0, 3.818], [-4.319, -8.638, 3.818], [-8.638, -8.638, 3.818], [-4.319, -2.16, 5.344], [-8.638, -10.797, 5.344], [-8.638, -2.16, 5.344], [-4.319, -10.797, 5.344], [-4.319, -6.478, 5.344], [-8.638, -6.478, 5.344], [-2.165, -6.5, 6.856], [-2.169, -2.13, 6.847], [-6.474, -6.465, 6.869], [-6.471, -2.177, 6.848], [-10.794, -10.765, 6.856], [-6.484, -10.798, 6.869], [-2.208, -4.314, 8.339], [-10.751, -12.951, 8.342], [-6.471, -4.308, 8.424], [-2.167, 0.002, 8.423], [-6.477, -8.632, 8.421], [-10.795, -8.633, 8.454], [-8.707, -4.275, 9.82], [-8.572, -0.022, 9.824], [-8.664, -12.942, 9.936], [-4.294, -4.31, 9.937], [-8.617, -8.587, 9.956], [-4.337, -8.664, 9.956], [-8.646, -2.15, 11.398], [-4.261, -10.893, 11.455], [-8.695, -6.358, 11.453], [-8.582, -10.76, 11.505], [-4.372, -6.492, 11.505], [-4.326, -2.146, 11.526], [-6.522, -2.758, 12.869], [-2.135, -1.554, 12.873], [-6.537, -5.933, 12.926], [-6.419, -11.298, 12.93], [-2.214, -6.268, 12.963], [-10.745, -10.976, 12.964], [-2.879, -4.758, 15.385], [-10.083, -12.479, 15.385], [-7.196, -12.592, 15.431], [-5.767, -4.648, 15.438], [-7.186, -7.353, 15.441], [-5.778, -9.881, 15.445], [-11.54, -9.864, 15.501], [-10.065, -7.375, 15.501], [-7.208, -2.024, 15.545], [-1.435, -2.256, 15.549], [-8.651, -4.732, 16.906], [-4.317, -12.507, 16.904], [-4.312, -7.338, 16.914], [-8.654, -9.902, 16.915], [-4.324, -2.142, 16.93], [-8.646, -12.492, 17.689], [-2.164, -0.834, 17.657], [-6.479, -3.448, 17.659], [-6.48, -8.62, 17.658], [-4.312, -4.752, 17.692], [-2.172, -6.028, 17.685], [-10.791, -11.211, 17.686], [-8.637, -7.304, 17.729], [-4.322, -9.94, 17.733], [-8.639, -2.143, 17.769], [-6.478, -6.03, 18.377], [-6.487, -11.209, 18.376], [-6.475, -0.834, 18.42], [-2.171, -3.445, 18.422], [-10.801, -8.619, 18.437], [-5.052, -8.622, 19.946], [-9.362, -11.199, 19.952], [-0.737, -0.837, 19.957], [-5.047, -3.435, 19.938], [-9.372, -6.019, 19.958], [-7.906, -8.613, 19.947], [-12.223, -11.216, 19.962], [-3.592, -0.842, 19.939], [-7.901, -3.439, 19.96], [-3.596, -6.036, 19.955], [-10.798, -8.62, 21.51], [-6.48, -11.211, 21.492], [-6.48, -0.843, 21.502], [-2.161, -3.437, 21.503], [-6.48, -6.027, 21.492], [-8.635, -9.91, 22.158], [-4.32, -12.504, 22.16], [-4.319, -2.138, 22.15], [-8.638, -4.73, 22.158], [-4.322, -7.324, 22.157], [-6.479, -8.62, 22.261], [-10.796, -11.209, 22.271], [-2.163, -0.845, 22.263], [-6.475, -3.434, 22.262], [-2.162, -6.028, 22.269], [-8.637, -7.32, 22.913], [-4.323, -9.915, 22.914], [-8.638, -12.503, 22.911], [-8.639, -2.139, 22.913], [-4.322, -4.731, 22.91], [-10.065, -9.912, 24.47], [-5.748, -12.504, 24.466], [-5.746, -2.136, 24.465], [-10.068, -4.729, 24.466], [-5.746, -7.321, 24.462], [-7.212, -9.913, 24.468], [-11.531, -12.502, 24.471], [-2.894, -2.137, 24.468], [-7.214, -4.728, 24.463], [-2.892, -7.322, 24.47], [-8.643, -12.505, 26.018], [-8.645, -2.136, 26.018], [-4.321, -4.735, 26.015], [-8.646, -7.321, 26.015], [-4.321, -9.919, 26.02], [-6.479, -11.212, 26.665], [-6.482, -0.843, 26.667], [-2.161, -3.436, 26.671], [-6.481, -6.028, 26.651], [-10.8, -8.62, 26.676], [-8.643, -9.911, 26.774], [-4.322, -12.508, 26.776], [-4.32, -2.144, 26.771], [-8.647, -4.724, 26.766], [-4.317, -7.335, 26.77], [-10.801, -11.209, 27.445], [-2.165, -0.845, 27.44], [-6.484, -3.435, 27.424], [-2.165, -6.028, 27.442], [-6.483, -8.619, 27.427], [-5.048, -11.214, 28.985], [-5.047, -0.841, 28.972], [-9.37, -3.428, 28.995], [-5.049, -6.036, 28.952], [-9.37, -8.613, 28.992], [-7.91, -11.201, 28.972], [-7.908, -0.832, 28.991], [-3.59, -3.437, 28.983], [-7.915, -6.013, 28.954], [-3.586, -8.621, 29.003]]}, "structure_relaxed_in_r2scan": {"lattice_angstrom": [[-8.638, 0.0, 0.0], [-4.319, -12.957, 0.0], [-0.007, 4.547, 48.152]], "species": ["In", "In", "In", "In", "In", "Co", "Co", "Co", "Co", "Co", "Co", "Co", "Co", "Co", "Co", "In", "In", "In", "In", "In", "In", "In", "In", "In", "In", "In", "In", "In", "In", "In", "In", "In", "In", "In", "In", "In", "As", "As", "As", "As", "As", "As", "In", "In", "In", "In", "In", "In", "As", "As", "As", "As", "As", "As", "In", "In", "In", "In", "In", "In", "As", "As", "As", "As", "As", "As", "In", "In", "In", "In", "In", "In", "As", "As", "As", "As", "As", "As", "In", "In", "In", "In", "In", "In", "As", "As", "As", "As", "As", "As", "In", "In", "In", "In", "In", "In", "As", "As", "As", "As", "As", "As", "In", "In", "In", "In", "In", "In", "As", "As", "As", "As", "As", "As", "In", "In", "In", "In", "In", "In", "As", "As", "As", "As", "As", "As", "In", "In", "In", "In", "In", "In", "In", "In", "In", "In", "In", "In", "In", "In", "In", "In", "In", "In", "In", "In", "In", "Co", "Co", "Co", "Co", "Co", "Co", "Co", "Co", "Co", "Co", "In", "In", "In", "In", "In", "In", "In", "In", "In", "In", "In", "In", "In", "In", "In", "In", "In", "In", "In", "In", "Co", "Co", "Co", "Co", "Co", "Co", "Co", "Co", "Co", "Co", "In", "In", "In", "In", "In", "In", "In", "In", "In", "In", "In", "In", "In", "In", "In", "In", "In", "In", "In", "In", "Co", "Co", "Co", "Co", "Co", "Co", "Co", "Co", "Co", "Co", "In", "In", "In", "In", "In", "In", "In", "In", "In", "In", "In", "In", "In", "In", "In"], "cartesian_positions_angstrom": [[-6.49, -7.996, -17.132], [-2.149, -0.21, -17.105], [-10.787, -10.587, -17.08], [-2.127, -5.384, -17.109], [-6.487, -2.799, -17.084], [-6.472, -10.588, -16.361], [-4.327, -9.305, -16.378], [-4.309, -4.094, -16.406], [-8.619, -11.853, -16.324], [-2.152, -2.789, -16.363], [-6.473, -5.409, -16.361], [-8.648, -1.534, -16.314], [-8.624, -6.682, -16.326], [-10.786, -7.976, -16.347], [-6.462, -0.211, -16.289], [-4.318, -6.69, -15.545], [-4.296, -1.502, -15.489], [-4.328, -11.891, -15.452], [-8.622, -9.274, -15.443], [-8.633, -4.101, -15.41], [-11.518, -9.206, -13.997], [-5.79, -9.261, -14.001], [-5.737, -4.187, -13.962], [-10.086, -6.65, -13.943], [-2.861, -4.047, -13.975], [-1.432, -1.458, -13.918], [-7.188, -1.517, -13.926], [-7.217, -6.718, -13.935], [-10.062, -11.897, -13.89], [-7.19, -11.871, -13.885], [-5.724, -2.085, -11.364], [-2.899, -6.561, -11.358], [-2.832, -2.2, -11.392], [-11.598, -10.855, -11.342], [-5.769, -6.406, -11.38], [-5.866, -10.824, -11.373], [-6.482, 0.007, -9.9], [-10.804, -8.7, -9.955], [-6.455, -8.614, -9.98], [-2.18, -4.368, -9.972], [-2.165, -0.036, -9.938], [-6.464, -4.26, -9.963], [-8.623, -8.625, -8.458], [-8.643, -4.342, -8.462], [-8.634, -12.868, -8.388], [-8.647, -0.096, -8.389], [-4.318, -8.666, -8.381], [-4.32, -4.302, -8.38], [-8.637, -6.482, -6.894], [-8.642, -2.224, -6.857], [-4.32, -6.484, -6.864], [-4.314, -2.118, -6.873], [-8.632, -10.74, -6.855], [-4.326, -10.847, -6.873], [-6.478, -10.797, -5.344], [-6.478, -6.478, -5.344], [-10.797, -10.797, -5.344], [-2.16, -6.478, -5.344], [-2.16, -2.16, -5.344], [-6.478, -2.16, -5.344], [-6.478, -8.638, -3.818], [-6.478, -4.319, -3.818], [-10.797, -8.638, -3.818], [-2.16, -4.319, -3.818], [-2.16, 0.0, -3.818], [-6.478, 0.0, -3.818], [0.0, 0.0, -2.29], [-4.319, -8.638, -2.29], [-4.319, 0.0, -2.29], [-8.638, -8.638, -2.29], [-8.638, -4.319, -2.29], [-4.319, -4.319, -2.29], [-4.319, -10.797, -0.764], [-4.319, -6.478, -0.764], [-8.638, -10.797, -0.764], [-8.638, -6.478, -0.764], [-8.638, -2.16, -0.764], [-4.319, -2.16, -0.764], [-6.478, -2.16, 0.764], [-10.797, -10.797, 0.764], [-2.16, -2.16, 0.764], [-6.478, -10.797, 0.764], [-6.478, -6.478, 0.764], [-10.797, -6.478, 0.764], [-6.478, 0.0, 2.29], [-10.797, -8.638, 2.29], [-2.16, 0.0, 2.29], [-6.478, -8.638, 2.29], [-6.478, -4.319, 2.29], [-2.16, -4.319, 2.29], [-4.319, -4.319, 3.818], [-4.319, 0.0, 3.818], [-8.638, -4.319, 3.818], [0.0, 0.0, 3.818], [-4.319, -8.638, 3.818], [-8.638, -8.638, 3.818], [-4.319, -2.16, 5.344], [-8.638, -10.797, 5.344], [-8.638, -2.16, 5.344], [-4.319, -10.797, 5.344], [-4.319, -6.478, 5.344], [-8.638, -6.478, 5.344], [-2.164, -6.485, 6.853], [-2.167, -2.119, 6.862], [-6.474, -6.457, 6.882], [-6.471, -2.198, 6.862], [-10.793, -10.789, 6.853], [-6.483, -10.816, 6.882], [-2.227, -4.308, 8.34], [-10.732, -12.966, 8.34], [-6.472, -4.316, 8.445], [-2.167, -0.001, 8.444], [-6.479, -8.636, 8.4], [-10.799, -8.637, 8.395], [-8.728, -4.291, 9.84], [-8.55, -0.027, 9.841], [-8.67, -12.976, 9.986], [-4.288, -4.298, 9.987], [-8.64, -8.622, 9.914], [-4.318, -8.651, 9.916], [-8.641, -2.159, 11.391], [-4.205, -10.845, 11.401], [-8.754, -6.429, 11.401], [-8.564, -10.751, 11.481], [-4.395, -6.521, 11.484], [-4.32, -2.158, 11.584], [-6.555, -2.88, 12.875], [-2.087, -1.427, 12.875], [-6.6, -5.847, 12.837], [-6.36, -11.412, 12.841], [-2.245, -6.254, 12.96], [-10.713, -11.003, 12.96], [-2.866, -4.724, 15.407], [-10.089, -12.523, 15.412], [-7.228, -12.538, 15.496], [-5.727, -4.708, 15.494], [-7.186, -7.373, 15.367], [-5.768, -9.867, 15.363], [-11.541, -9.856, 15.497], [-10.05, -7.388, 15.502], [-7.19, -2.073, 15.556], [-1.446, -2.217, 15.56], [-8.62, -4.724, 16.924], [-4.335, -12.52, 16.922], [-4.296, -7.314, 16.94], [-8.659, -9.929, 16.94], [-4.318, -2.145, 16.983], [-8.667, -12.494, 17.861], [-2.215, -0.808, 17.814], [-6.422, -3.478, 17.816], [-6.478, -8.622, 17.747], [-4.288, -4.749, 17.862], [-2.139, -6.033, 17.806], [-10.817, -11.21, 17.805], [-8.628, -7.315, 17.8], [-4.328, -9.927, 17.796], [-8.636, -2.144, 17.842], [-6.468, -6.05, 18.575], [-6.486, -11.194, 18.572], [-6.493, -0.86, 18.578], [-2.143, -3.425, 18.578], [-10.797, -8.622, 18.598], [-5.037, -8.618, 20.12], [-9.364, -11.191, 20.148], [-0.729, -0.852, 20.106], [-5.018, -3.437, 20.165], [-9.338, -6.018, 20.128], [-7.92, -8.625, 20.12], [-12.257, -11.225, 20.125], [-3.62, -0.85, 20.165], [-7.909, -3.434, 20.108], [-3.594, -6.053, 20.148], [-10.799, -8.622, 21.657], [-6.484, -11.206, 21.638], [-6.474, -0.856, 21.669], [-2.164, -3.431, 21.669], [-6.471, -6.036, 21.64], [-8.639, -9.907, 22.464], [-4.324, -12.515, 22.436], [-4.319, -2.145, 22.486], [-8.632, -4.726, 22.437], [-4.318, -7.336, 22.466], [-6.479, -8.622, 22.485], [-10.804, -11.214, 22.474], [-2.154, -0.842, 22.484], [-6.485, -3.445, 22.487], [-2.156, -6.029, 22.475], [-8.634, -7.317, 23.248], [-4.323, -9.926, 23.251], [-8.635, -12.5, 23.246], [-8.638, -2.142, 23.26], [-4.322, -4.744, 23.251], [-10.088, -9.921, 24.799], [-5.769, -12.504, 24.796], [-5.767, -2.144, 24.802], [-10.084, -4.736, 24.791], [-5.767, -7.325, 24.799], [-7.192, -9.918, 24.797], [-11.511, -12.509, 24.79], [-2.872, -2.141, 24.801], [-7.189, -4.74, 24.8], [-2.871, -7.324, 24.8], [-8.643, -12.502, 26.357], [-8.641, -2.141, 26.33], [-4.311, -4.745, 26.36], [-8.648, -7.318, 26.345], [-4.313, -9.923, 26.34], [-6.47, -11.216, 27.118], [-6.49, -0.839, 27.115], [-2.151, -3.447, 27.117], [-6.484, -6.031, 27.121], [-10.803, -8.619, 27.124], [-8.647, -9.908, 27.125], [-4.318, -12.508, 27.143], [-4.316, -2.145, 27.118], [-8.645, -4.731, 27.139], [-4.311, -7.338, 27.139], [-10.801, -11.203, 27.96], [-2.159, -0.854, 27.939], [-6.48, -3.435, 27.927], [-2.156, -6.036, 27.973], [-6.481, -8.624, 27.929], [-5.034, -11.211, 29.475], [-5.03, -0.86, 29.44], [-9.353, -3.442, 29.482], [-5.03, -6.047, 29.452], [-9.356, -8.627, 29.488], [-7.928, -11.196, 29.442], [-7.924, -0.84, 29.478], [-3.606, -3.431, 29.456], [-7.927, -6.03, 29.467], [-3.601, -8.621, 29.509]]}}], "notes_on_the_results": {"notes": ["at electron barriers under 0.11 eV the Fermi level is inside r²SCAN's own conduction band, whose electrons may hold the barrier up", "the learned potential has this contact's own cell up to 6% from r²SCAN's, so its choice of cells is less sure", "the learned potential has no spin; in r²SCAN the moments were started parallel, and some may have turned over; no other start was tried, though another order may lie lower, and the real crystal may be antiferromagnetic or nonmagnetic"]}, "run_times": ["structure search with the learned potential PET-MAD, 2 runs (147 to 232 atoms): 933 to 1,115 s each on 16 vCPUs (AMD EPYC).", "r²SCAN relaxation in our DFT code (147 atoms): 4,107 s on 16 vCPUs (Intel Xeon).", "r²SCAN single point in our DFT code (147 atoms): 3,621 s on 60 vCPUs (AMD EPYC).", "r²SCAN relaxation in our DFT code (232 atoms): 2,001 s on 60 vCPUs (Intel Xeon).", "r²SCAN single point in our DFT code (232 atoms): 864 s on 60 vCPUs (AMD EPYC).", "r²SCAN relaxation of the bulk contact, strained and unstrained, in our DFT code, 2 runs (12 atoms): 441 to 674 s each on 4 vCPUs (AMD EPYC)."]}